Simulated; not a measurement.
{"what": "the O 1s, Ta 4f and N 1s XPS lines at a defect", "defect": "interstitial O", "place": "3.3 Å inside the electrode from interface 1", "stack": "amorphous Al₂O₃ between TaN(001) electrodes with 4.8 more O per nm²", "series": ["XPS lines: Interstitial O, in a stack of amorphous Al₂O₃ between TaN(001) electrodes with 4.8 more O per nm², by its depth", "XPS lines: Interstitial O inside the electrode, for amorphous Al₂O₃ between electrodes, by the electrode"], "model": "The clean cell has 327 atoms and an area of 126 Å², with sides of 11.2 and 11.2 Å. It repeats the electrode and the oxide with no vacuum, so it's a shorted capacitor with two interfaces, whose outer planes of metal are 19.5 Å apart. The electrode is 5 atomic planes of stoichiometric rock-salt TaN(001). It has r²SCAN's lattice. The oxide has 6 O atoms beyond its formula for each interface. So thin a glass lies partly in layers along the electrodes. In r²SCAN this glass's bands lie about 0.4 eV higher in its middle than near its faces, which a charged defect feels. The learned potential PET-MAD melted the oxide and cooled it over 19 ps to its bulk's density, with springs that kept the electrode whole and the layers from mixing. r²SCAN took the lowest of 3 such stacks, tried 28 local disturbances on it (none of the last round lowered it by over 0.06 eV), and relaxed its atoms and period. It is one model, and a real interface has many structures. A barrier comes from a straight line through the oxide's inner potentials, extended towards the metal, though in a glass they can bend. ", "method": "XPS binding energies by ΔSCF in VASP 6.6.1, with plane waves to 420 eV and PAW potentials, in the meta-GGA r²SCAN, the meta-GGA LAK and the GGA PBEsol, each self-consistent. A binding energy is the total energy with one core electron taken from one atom, less the ground state's, with the atoms held. The valence electrons relax about the hole. The hole is spherical and has no spin, and the other core electrons are frozen, so there are no multiplets, spin–orbit splittings, satellites or widths. The structures were relaxed beforehand in our DFT code's r²SCAN. The runs have the one k-point (¼, ¼, 0), 0.2 eV of Gaussian smearing and no spin. The electron goes to the Fermi level, so the cell stays neutral. The hole's periodic images are removed by this study's own model of a Gaussian charge between grounded plates, with the oxide's calculated optical permittivity. The metal's electrons screen the hole, partly on its own atom, whose gain is counted in the bands within about 1 eV of the Fermi level. Holes are made only in the metal and within about 5.5 Å of it, since in so small a cell a further one and its images can pull the oxide's conduction band down to the Fermi level. The defect has the lowest form that a search found near its site, from starts that were built by rule or proposed by learned potentials. It's named as it was built, and its bonds show what it became. Only a few of the added and near atoms have a hole. Most near ones were picked for a bond to an added atom or for the largest change of their potential in our DFT code, so they aren't typical. The Fermi level sets its charge. Its own images are removed by that model too, with the static permittivity and a charge that is fitted to the far atoms' levels. The PAW files are Al_GW, N, O and Ta_sv_GW. Where mixing didn't settle, a run went on by direct minimisation, and any error from FEXCP is that first try's.", "known_errors": "Against measurements, this study's HSE06 values (r²SCAN's at metals) were off on average by 0.32 eV (28.4%) in 55 shifts of atoms at interfaces or defects (with the right sign in 50 of the 51 of 0.3 eV or more), 0.33 eV (12.1%) in 16 shifts between layers (with the right sign in 16 of the 16 of 0.3 eV or more) and 0.42 eV (42% of a typical shift of 1 eV) in 38 lines counted from another element's or from a metal's Fermi level. Our marks are 25% with nine right signs in ten for each of the first two groups, and 0.5 eV for the third. By those, the first misses. Without GeO₂'s values, whose miss led us to change Ge's PAW file, the first group was 0.29 eV (26.6%) off, and the first misses. 49 more measured values have no calculated one. A measured peak's assignment to a bonding is itself often inferred, and some were measured on another shell, as Ga's and Ge's 3d. Of the shifts in the first two groups, O's 12 were 0.50 eV (32.1%) off. As a test of the frozen core, HSE06's shifts between gas molecules were set against all-electron ΔSCF in PySCF: O 1s was, on average over 15 shifts, 0.02 eV (1%) off; Ta 4f was, in one shift, 0.02 eV (1%) too small; N 1s was, on average over 5 shifts, 0.07 eV (2%) off. The oxide's binding energies include this model's interface dipole, and are probably too high: against 18 measurements, such stacks' barriers for electrons in our DFT code's HSE06 were 0.8 eV off on average (25%) with oxidised interfaces and 1.3 eV (42%) with stoichiometric ones, mostly too low. In r²SCAN, in two stacks on Ru, a 4 × 4 mesh of k-points lowered the metal's line by 0.12 to 0.13 eV, which can be most of a metal atom's shift, and six of the oxide's by up to 0.06 eV (6% of a shift of 1 eV). In four stacks, twice the area moved eight of the oxide's lines by −0.07 to +0.12 eV. It raised most those whose hole draws part of an electron into the oxide, as happens where the barrier is low. ", "notes": ["With the defect, 4 bonds beyond the defect's own atoms have formed or broken, so the changes include a rearrangement of the stack.", "In r²SCAN this glass's bands lie about 0.4 eV higher in its middle than near its faces, which a charged defect feels. "], "conventions": "A shift is positive where the binding energy is higher, and counts from a layer's mean line in the clean stack: O 1s from that of the amorphous Al₂O₃ and Ta 4f and N 1s from that of the electrode. A mean line is that of the layer's regular inner atoms, with their mean initial state and the mean screening of up to three of them. In the oxide they are those 3 to 5.5 Å from the metal, which screens them more than it would a thick film, and so unevenly that this zero is uncertain by a few tenths of an eV. A shift's initial-state part is that of the core's Kohn–Sham level in the ground state, and its final-state part is the rest, which comes from how the hole is screened. Each binding energy is calculated as a difference from the same line in a gas, and put on an absolute scale by the measured O 1s at 539.9 eV in H₂O (as given in Huang, J. Chem. Theory Comput., 20, 7990, 2024) and N 1s at 405.56 eV in NH₃ (as given in Huang, J. Chem. Theory Comput., 20, 7990, 2024). A shift uses no measured value. Bader charges are our DFT code's, in r²SCAN, without the hole. Atoms keep their numbers in the clean stack. A depth counts from the plane that divides two layers, which an interface's own atoms can lie on either side of. Added atoms follow the last. A change is an atom's binding energy with the defect, less its own in the clean stack. Places in Å count from the defect's centre, with z across the layers.", "mean_lines_of_the_clean_stack": [{"line": "Ta 4f", "layer": "electrode", "inner_atoms": 13, "of_which_a_hole_counts_in_the_mean": 1, "shift_eV": "the zero", "Ta 4f binding energy from the Fermi level, less that of gaseous TaF₅ from the vacuum, eV": {"r²SCAN": -11.74, "LAK": -11.65, "PBEsol": -11.28}, "standard_deviation_of_their_initial_state_shifts_in_PBEsol_eV": 0.23}, {"line": "N 1s", "layer": "electrode", "inner_atoms": 13, "of_which_a_hole_counts_in_the_mean": 1, "shift_eV": "the zero", "N 1s binding energy from the Fermi level, eV": {"r²SCAN": 398.15, "LAK": 398.1, "PBEsol": 398.43}, "standard_deviation_of_their_initial_state_shifts_in_PBEsol_eV": 0.1}, {"line": "O 1s", "layer": "amorphous Al₂O₃", "inner_atoms": 34, "of_which_a_hole_counts_in_the_mean": 3, "shift_eV": "the zero", "O 1s binding energy from the Fermi level, eV": {"r²SCAN": 532.05, "LAK": 532.11, "PBEsol": 532.1}, "standard_deviation_of_their_initial_state_shifts_in_PBEsol_eV": 0.5, "part of the line that is screening by the other layers, in the continuum model, eV": -0.49}], "the_same_atoms_in_the_clean_stack": [{"atom": "Ta58", "place": "4.3 Å into the electrode from the electrode's outer plane at interface 1", "bonds_angstrom": {"N56": 2.196, "N28": 2.198, "N55": 2.232, "N80": 2.237, "N68": 2.244, "N53": 2.268, "Ta81": 2.708}, "bader_charge": 1.71, "Ta 4f shift, eV": {"r²SCAN": -0.15, "LAK": -0.15, "PBEsol": -0.13}, "parts_of_PBEsol's_shift_eV": {"initial_state": -0.17, "final_state": 0.04}, "Ta 4f binding energy from the Fermi level, less that of gaseous TaF₅ from the vacuum, eV": {"r²SCAN": -11.89, "LAK": -11.8, "PBEsol": -11.41}}, {"atom": "N68", "place": "4.4 Å into the electrode from the electrode's outer plane at interface 1", "bonds_angstrom": {"Ta76": 2.136, "Ta71": 2.151, "Ta58": 2.244, "Ta72": 2.254, "Ta48": 2.333, "Ta100": 2.366}, "bader_charge": -1.84, "N 1s shift, eV": {"r²SCAN": 0.01, "LAK": 0.01, "PBEsol": 0.01}, "parts_of_PBEsol's_shift_eV": {"initial_state": 0.06, "final_state": -0.05}, "N 1s binding energy from the Fermi level, eV": {"r²SCAN": 398.16, "LAK": 398.12, "PBEsol": 398.44}}], "with_the_defect": [{"place": "3.3 Å into the electrode from the electrode's outer plane at interface 1", "new_bonds_angstrom": {"Ta58–O328": 2.02, "Ta76–O328": 2.03, "Ta88–O328": 2.02, "Ta100–O328": 2.05}, "broken_bonds_angstrom": {"N56–Ta88": 2.89, "Ta58–N80": 3.1, "N68–Ta100": 3.01, "Ta76–N98": 2.97}, "atoms_with_a_hole": [{"atom": "O328", "which": "added", "place": "3.3 Å into the electrode from the electrode's outer plane at interface 1", "bonds_angstrom": {"Ta58": 2.016, "Ta88": 2.016, "Ta76": 2.03, "Ta100": 2.047}, "bader_charge": -1.27, "O 1s shift, eV": {"r²SCAN": -0.79, "LAK": -0.96, "PBEsol": -0.57}, "parts_of_PBEsol's_shift_eV": {"initial_state": 0.98, "final_state": -1.55}, "O 1s binding energy from the Fermi level, eV": {"r²SCAN": 531.26, "LAK": 531.15, "PBEsol": 531.53}}, {"atom": "Ta58", "which": "bonded to the added O", "place": "4.3 Å into the electrode from the electrode's outer plane at interface 2", "bonds_angstrom": {"O328": 2.016, "N28": 2.136, "N56": 2.22, "N55": 2.28, "N53": 2.326, "N68": 2.337}, "bader_charge": 1.78, "Ta 4f shift, eV": {"r²SCAN": -0.06, "LAK": -0.07, "PBEsol": -0.07}, "parts_of_PBEsol's_shift_eV": {"initial_state": -0.1, "final_state": 0.03}, "Ta 4f binding energy from the Fermi level, less that of gaseous TaF₅ from the vacuum, eV": {"r²SCAN": -11.8, "LAK": -11.71, "PBEsol": -11.35}, "change_eV": {"r²SCAN": 0.08, "LAK": 0.09, "PBEsol": 0.06}, "parts_of_PBEsol's_change_eV": {"initial_state": 0.07, "final_state": -0.01}}, {"atom": "N68", "which": "2.3 Å from the defect's centre", "place": "4.0 Å into the electrode from the electrode's outer plane at interface 2", "bonds_angstrom": {"Ta71": 2.067, "Ta48": 2.104, "Ta72": 2.171, "Ta76": 2.239, "Ta58": 2.337}, "bader_charge": -1.72, "N 1s shift, eV": {"r²SCAN": -1.08, "LAK": -1.11, "PBEsol": -1.01}, "parts_of_PBEsol's_shift_eV": {"initial_state": -0.97, "final_state": -0.04}, "N 1s binding energy from the Fermi level, eV": {"r²SCAN": 397.07, "LAK": 397.0, "PBEsol": 397.41}, "change_eV": {"r²SCAN": -1.09, "LAK": -1.12, "PBEsol": -1.02}, "parts_of_PBEsol's_change_eV": {"initial_state": -1.03, "final_state": 0.01}}], "near_atoms_angstrom": {"O328": [0.0, 0.0, 0.0], "Ta58": [1.28, -0.86, -1.3], "Ta88": [-0.95, -1.28, 1.23], "Ta76": [-1.27, 0.72, -1.42], "Ta100": [0.79, 1.22, 1.44], "N68": [0.86, 1.42, -1.56], "N98": [-1.46, 0.87, 1.54], "N80": [1.12, -0.94, 1.8], "N56": [-0.85, -1.41, -1.65], "Ta81": [3.12, -0.47, 0.99], "N90": [0.33, 3.23, 0.87], "Ta71": [2.87, 1.49, -1.08], "Ta67": [-2.83, -1.73, -0.88], "Ta66": [-0.5, -3.3, -0.89], "Ta87": [1.61, -2.87, 1.04], "N69": [-1.75, 2.82, -1.03], "N75": [-3.36, 0.41, -1.07]}, "PBEsol's initial-state changes of the near atoms' lines, with no hole, eV": {"Ta58 4f": 0.07, "Ta88 4f": 0.03, "Ta76 4f": -0.06, "Ta100 4f": -0.05, "N68 1s": -1.03, "N98 1s": -0.66, "N80 1s": -1.05, "N56 1s": -0.88, "Ta81 4f": 0.08, "N90 1s": 0.06, "Ta71 4f": -0.22, "Ta67 4f": 0.01, "Ta66 4f": -0.11, "Ta87 4f": 0.2, "N69 1s": -0.14, "N75 1s": 0.1}}], "agreement_of_the_functionals_on_the_changes": {"margin": 0.1, "all methods": {"on_each_atom's_sign": {"agree": 1, "disagree": 0, "too_close_to_tell": 1}, "on_each_pair's_order": {"agree": 1, "disagree": 0}}, "LAK against r²SCAN": {"on_each_atom's_sign": {"agree": 1, "disagree": 0, "too_close_to_tell": 1}, "on_each_pair's_order": {"agree": 1, "disagree": 0}, "mean_difference": -0.01, "mean_absolute_difference_as_percent_of_the_mean_size": 3.4, "mean_absolute_difference_in_changes_between_atoms_as_percent_of_their_mean_size": 3.4}, "PBEsol against r²SCAN": {"on_each_atom's_sign": {"agree": 1, "disagree": 0, "too_close_to_tell": 1}, "on_each_pair's_order": {"agree": 1, "disagree": 0}, "mean_difference": 0.025, "mean_absolute_difference_as_percent_of_the_mean_size": 7.7, "mean_absolute_difference_in_changes_between_atoms_as_percent_of_their_mean_size": 7.7}}, "median minutes for one hole on 32 CPUs, with each functional starting from the last one's orbitals": {"PBEsol": 8.1, "r²SCAN": 5.9, "LAK": 5.8}, "run_times": ["single points of the ground state in VASP, in PBEsol, then r²SCAN, then LAK, 2 runs (327 to 328 atoms): 1,024 to 1,277 s each on 32 vCPUs (AMD EPYC, Intel Xeon).", "single points with a core hole in VASP, in PBEsol, then r²SCAN, then LAK, 10 runs (327 to 328 atoms): 762 to 3,644 s each on 32 vCPUs (AMD EPYC, Intel Xeon)."]}